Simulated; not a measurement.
{"formula": "Fe5(PO4)2(P2O7)2", "space_group": "P2_1", "property": "electric field gradients and quadrupole couplings", "method": {"name": "r²SCAN+U (U = 2.5 eV on Fe)", "program": "dft", "known_error": "In our tests on 74 crystals, none a known magnet or with a U, 83 quadrupole couplings lay typically 10% from the measured ones, but small ones can be far off, and in four salts with nearly degenerate d orbitals Fe's Mössbauer splittings were mostly 1.6 to 3 times too large."}, "notes": ["The gradients are for atoms at rest. Vzz is the tensor's principal value of largest size. A coupling is the size of eQVzz/h, for the isotope's tabulated quadrupole moment Q (Stone, IAEA, INDC(NDS)-0833, 2021). A site's number counts its element's sites in the structure's order.", "The gradients are those of the magnetic state, whose order, uneven filling of the orbitals or slight distortion can give a site a gradient or an asymmetry that the structure's symmetry forbids. Where it makes a site's atoms differ, the largest is given. An NQR line leaves out the hyperfine field of that order, which would split it.", "The remaining notes are on the crystal's structure and ground state.", "In our tests on oxides, the gap in r²SCAN with a U missed measured ones by 0.5 eV on average, and was about as often too wide as too narrow.", "r²SCAN+U can choose the wrong magnetic order, or give one to a crystal that really has none.", "With a U, an order of the d orbitals can distort a crystal far more than it really does."], "caution": "Some of these results are doubtful; see the notes after them.", "structure": {"cell": {"a": 10.44, "b": 6.799, "c": 12.436, "beta": 105.37}, "sites": [["Fe", "2a", 0.0451, 0, 0.1406], ["Fe", "2a", 0.0507, 0.7037, 0.3327], ["Fe", "2a", 0.2598, 0.7128, 0.002], ["Fe", "2a", 0.4488, 0.7215, 0.6708], ["Fe", "2a", 0.4499, 0.4364, 0.8593], ["P", "2a", 0.0254, 0.4617, 0.0847], ["P", "2a", 0.1486, 0.9003, 0.5817], ["P", "2a", 0.1686, 0.5924, 0.7406], ["P", "2a", 0.3285, 0.8434, 0.2582], ["P", "2a", 0.3507, 0.5329, 0.4178], ["P", "2a", 0.4687, 0.9688, 0.9088], ["O", "2a", 0.0194, 0.632, 0.1619], ["O", "2a", 0.0673, 0.4352, 0.7557], ["O", "2a", 0.0779, 0.2747, 0.1484], ["O", "2a", 0.0917, 0.0739, 0.6302], ["O", "2a", 0.094, 0.7077, 0.6317], ["O", "2a", 0.0937, 0.8824, 0.4572], ["O", "2a", 0.1083, 0.5135, 0.9998], ["O", "2a", 0.1106, 0.9251, 0.0058], ["O", "2a", 0.1904, 0.7301, 0.8394], ["O", "2a", 0.1925, 0.9214, 0.2662], ["O", "2a", 0.199, 0.5289, 0.379], ["O", "2a", 0.2953, 0.5102, 0.7221], ["O", "2a", 0.2988, 0.8971, 0.6198], ["O", "2a", 0.3065, 0.6968, 0.164], ["O", "2a", 0.3879, 0.9193, 0.9956], ["O", "2a", 0.3911, 0.5023, 0.0058], ["O", "2a", 0.3945, 0.7376, 0.3717], ["O", "2a", 0.4057, 0.5476, 0.542], ["O", "2a", 0.4113, 0.369, 0.3655], ["O", "2a", 0.4167, 0.1503, 0.843], ["O", "2a", 0.4241, 0.0046, 0.2466], ["O", "2a", 0.4725, 0.7896, 0.8352]], "relaxed_in": "r²SCAN+U (U = 2.5 eV on Fe)", "starting_structure": "a calculated one from the Materials Project"}, "values": {"sites": {"Fe1": {"Vzz_1e21_V_per_m2": -4.18, "asymmetry": 0.3}, "Fe2": {"Vzz_1e21_V_per_m2": 3.43, "asymmetry": 0.55}, "Fe3": {"Vzz_1e21_V_per_m2": -3.54, "asymmetry": 0.96}, "Fe4": {"Vzz_1e21_V_per_m2": 3.77, "asymmetry": 0.13}, "Fe5": {"Vzz_1e21_V_per_m2": 19.3, "asymmetry": 0.24}, "P1": {"Vzz_1e21_V_per_m2": 2.76, "asymmetry": 0.85}, "P2": {"Vzz_1e21_V_per_m2": 5.79, "asymmetry": 0.05}, "P3": {"Vzz_1e21_V_per_m2": -3.55, "asymmetry": 0.99}, "P4": {"Vzz_1e21_V_per_m2": 3.08, "asymmetry": 0.58}, "P5": {"Vzz_1e21_V_per_m2": 5.98, "asymmetry": 0.19}, "P6": {"Vzz_1e21_V_per_m2": -3.08, "asymmetry": 0.87}, "O1": {"Vzz_1e21_V_per_m2": 9.71, "asymmetry": 0.38, "Vzz_axis": "towards a neighbouring P", "isotope": "17O", "quadrupole_coupling_size_MHz": 6.01, "highest_NQR_line_MHz": 1.76}, "O2": {"Vzz_1e21_V_per_m2": 9.13, "asymmetry": 0.71, "Vzz_axis": "towards a neighbouring P", "isotope": "17O", "quadrupole_coupling_size_MHz": 5.65, "highest_NQR_line_MHz": 1.57}, "O3": {"Vzz_1e21_V_per_m2": 9.92, "asymmetry": 0.16, "Vzz_axis": "towards a neighbouring P", "isotope": "17O", "quadrupole_coupling_size_MHz": 6.14, "highest_NQR_line_MHz": 1.83}, "O4": {"Vzz_1e21_V_per_m2": 10.5, "asymmetry": 0.12, "Vzz_axis": "towards a neighbouring P", "isotope": "17O", "quadrupole_coupling_size_MHz": 6.47, "highest_NQR_line_MHz": 1.94}, "O5": {"Vzz_1e21_V_per_m2": 12.7, "asymmetry": 0.52, "Vzz_axis": "at 27° to its shortest bond (to P)", "isotope": "17O", "quadrupole_coupling_size_MHz": 7.87, "highest_NQR_line_MHz": 2.25}, "O6": {"Vzz_1e21_V_per_m2": 10.2, "asymmetry": 0.14, "Vzz_axis": "towards a neighbouring P", "isotope": "17O", "quadrupole_coupling_size_MHz": 6.34, "highest_NQR_line_MHz": 1.89}, "O7": {"Vzz_1e21_V_per_m2": 8.12, "asymmetry": 0.79, "Vzz_axis": "towards a neighbouring P", "isotope": "17O", "quadrupole_coupling_size_MHz": 5.02, "highest_NQR_line_MHz": 1.38}, "O8": {"Vzz_1e21_V_per_m2": 8.08, "asymmetry": 0.93, "Vzz_axis": "towards a neighbouring P", "isotope": "17O", "quadrupole_coupling_size_MHz": 5.0, "highest_NQR_line_MHz": 1.34}, "O9": {"Vzz_1e21_V_per_m2": 9.14, "asymmetry": 0.37, "Vzz_axis": "towards a neighbouring P", "isotope": "17O", "quadrupole_coupling_size_MHz": 5.66, "highest_NQR_line_MHz": 1.65}, "O10": {"Vzz_1e21_V_per_m2": 8.53, "asymmetry": 0.6, "Vzz_axis": "at 13° to its shortest bond (to P)", "isotope": "17O", "quadrupole_coupling_size_MHz": 5.28, "highest_NQR_line_MHz": 1.49}, "O11": {"Vzz_1e21_V_per_m2": 10.2, "asymmetry": 0.23, "Vzz_axis": "at 12° to its shortest bond (to P)", "isotope": "17O", "quadrupole_coupling_size_MHz": 6.3, "highest_NQR_line_MHz": 1.87}, "O12": {"Vzz_1e21_V_per_m2": 8.29, "asymmetry": 0.34, "Vzz_axis": "towards a neighbouring P", "isotope": "17O", "quadrupole_coupling_size_MHz": 5.13, "highest_NQR_line_MHz": 1.51}, "O13": {"Vzz_1e21_V_per_m2": 10.1, "asymmetry": 0.25, "Vzz_axis": "towards a neighbouring P", "isotope": "17O", "quadrupole_coupling_size_MHz": 6.23, "highest_NQR_line_MHz": 1.85}, "O14": {"Vzz_1e21_V_per_m2": 8.99, "asymmetry": 0.45, "Vzz_axis": "towards a neighbouring P", "isotope": "17O", "quadrupole_coupling_size_MHz": 5.57, "highest_NQR_line_MHz": 1.61}, "O15": {"Vzz_1e21_V_per_m2": 8.79, "asymmetry": 0.52, "Vzz_axis": "towards a neighbouring P", "isotope": "17O", "quadrupole_coupling_size_MHz": 5.44, "highest_NQR_line_MHz": 1.56}, "O16": {"Vzz_1e21_V_per_m2": 8.84, "asymmetry": 0.56, "Vzz_axis": "towards a neighbouring P", "isotope": "17O", "quadrupole_coupling_size_MHz": 5.47, "highest_NQR_line_MHz": 1.56}, "O17": {"Vzz_1e21_V_per_m2": 12.7, "asymmetry": 0.45, "Vzz_axis": "at 25° to its shortest bond (to P)", "isotope": "17O", "quadrupole_coupling_size_MHz": 7.89, "highest_NQR_line_MHz": 2.28}, "O18": {"Vzz_1e21_V_per_m2": 10.2, "asymmetry": 0.11, "Vzz_axis": "towards a neighbouring P", "isotope": "17O", "quadrupole_coupling_size_MHz": 6.33, "highest_NQR_line_MHz": 1.9}, "O19": {"Vzz_1e21_V_per_m2": 10.7, "asymmetry": 0.08, "Vzz_axis": "towards a neighbouring P", "isotope": "17O", "quadrupole_coupling_size_MHz": 6.62, "highest_NQR_line_MHz": 1.98}, "O20": {"Vzz_1e21_V_per_m2": 9.27, "asymmetry": 0.14, "Vzz_axis": "towards a neighbouring P", "isotope": "17O", "quadrupole_coupling_size_MHz": 5.74, "highest_NQR_line_MHz": 1.71}, "O21": {"Vzz_1e21_V_per_m2": 9.38, "asymmetry": 0.42, "Vzz_axis": "towards a neighbouring P", "isotope": "17O", "quadrupole_coupling_size_MHz": 5.8, "highest_NQR_line_MHz": 1.69}, "O22": {"Vzz_1e21_V_per_m2": 9.85, "asymmetry": 0.41, "Vzz_axis": "towards a neighbouring P", "isotope": "17O", "quadrupole_coupling_size_MHz": 6.1, "highest_NQR_line_MHz": 1.77}}}, "ground_state": {"method": "r²SCAN+U", "program": "dft", "energy_above_hull_meV_per_atom": 19, "magnetic_order": "ferrimagnetic"}, "notes_on_the_results": {"notes": ["By Löwdin's projections, O17's p orbital along the axis of Vzz holds 1.48 electrons, and the two across it 1.80 each on average; O19's p orbital along the axis of Vzz holds 1.57 electrons, and the two across it 1.79 each on average; O5's p orbital along the axis of Vzz holds 1.48 electrons, and the two across it 1.80 each on average. These counts move charge from anions to cations, so they compare only between sites with like neighbours, and to about 0.03 electron. In our tests such counts followed large changes of a gradient, but not always those of about 10%.", "Where the asymmetry is near 1, Vzz's sign and axis say little.", "The remaining notes are on the crystal's structure and ground state.", "The crystal's relaxation began in space group P2_1/c with 66 atoms in the primitive cell, and didn't keep that symmetry.", "The electrons with a U may settle in several states, and this is the lowest that a search found in this cell."]}, "run_times": {"this_property": ["r²SCAN+U single point with electric field gradients (66 atoms, 50 k-points, spin-polarised): 12 min on 16 vCPUs (Intel Xeon).", "r²SCAN+U single point (66 atoms, 50 k-points, spin-polarised): 22 min on 16 vCPUs (Intel Xeon).", "Together these used 9.1 vCPU-hours."]}}